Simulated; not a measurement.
{"formula": "Rb2PtCl4", "space_group": "P4/mmm", "property": "refractive index and optical absorption", "method": {"name": "r²SCAN+rVV10 by independent particles, moved to HSE06's gap, without excitons, local fields, phonons or spin–orbit coupling", "program": "dft", "known_error": "In our tests on 54 crystals with direct gaps over 1.2 eV, it missed the refractive index measured below the gap by 3% on average, while Abbe numbers were about a quarter too high, and absorption near the edge was often only half the measured."}, "notes": ["If p, d or f levels of Pt form a band edge, spin–orbit coupling mixes them, which can brighten a weak or forbidden transition, though not one that parity forbids, and can shrink the spread between polarisations.", "If this gap lies between the filled and the empty d levels of Pt, excitations within that shell can absorb light far below it.", "The onsets share the error of HSE06's gap. We have no test on such crystals, and in our tests on nine compounds of Pd, Pt or Ir without moments, none an oxide, fluoride or chloride, HSE06 missed the measured gap by 0.3 eV on average, either way.", "The remaining notes are on the crystal's structure and ground state.", "In our tests on compounds of Rh, Ir, Pd, Pt or Au with oxygen or a halogen, the gap in r²SCAN+rVV10 was typically 30 to 50% narrower than HSE06's, which may itself be too wide.", "With spin–orbit coupling a gap in r²SCAN+rVV10 is usually too narrow, so it needn't be nearer the real one than the gap without."], "caution": "Some of these results are doubtful; see the notes after them.", "values": {"refractive_index_at_long_wavelengths": 1.71, "electronic_permittivity": 2.92, "refractive_index_at_589_nm": 1.74, "refractive_index_at_589_nm_by_polarisation": {"across c": 1.79, "along c": 1.64}, "birefringence_at_long_wavelengths": 0.14, "birefringence_at_589_nm": 0.153, "abbe_number": 35, "onset_of_direct_absorption_at_1_per_μm_eV": 5.35, "onset_above_band_gap_eV": 1.85, "onset_of_direct_absorption_at_10_per_μm_eV": 5.73, "direct_absorption_at_589_nm_per_μm": 0, "efficiency_of_an_ideal_solar_cell_0.5_μm_thick_by_direct_absorption_percent": 0.0}, "structure": {"cell": {"a": 7.11, "c": 4.317}, "sites": [["Rb", "2e", 0, 0.5, 0.5], ["Pt", "1a", 0, 0, 0], ["Cl", "4j", 0.2302, 0.2302, 0]], "relaxed_in": "r²SCAN+rVV10", "starting_structure": "a calculated one, made by putting other elements into a structure from the Materials Project or the Crystallography Open Database and relaxing it with the learned potential PET-OMat"}, "ground_state": {"method": "r²SCAN+rVV10", "program": "dft", "energy_above_hull_meV_per_atom": 28, "magnetic_order": "none"}, "notes_on_the_results": {"notes": ["Every transition is moved up by 1.27 eV, which makes the least direct gap 3.50 eV, as in HSE06. That is also its band gap.", "The transition across r²SCAN+rVV10's least direct gap, at M, is forbidden or nearly so: its Kane energy 2|p|²/m is under 0.01 eV. The first transition at that point whose mean Kane energy is 1 eV or more lies 2.41 eV higher.", "Direct absorption that is under 1 per μm, but can still matter in a thick piece, begins at the least direct gap of 3.50 eV.", "Some polarisation reaches 1 per μm at 5.31 eV, and at 5.73 eV all of them do, a spread of 0.41 eV. By axis, it is first reached at 5.31 eV across c and 5.73 eV along c. In between, the strongest absorption falls back to 0.26 per μm, at 5.65 eV.", "Up to 11 eV, the mean ε₂, smoothed by 0.1 eV, has peaks of 2.9 at 6.1 eV and 3.9 at 7.0 eV.", "Spin–orbit coupling, which is left out, narrows the least direct gap by 0.27 eV, and may move the onsets by as much."]}, "run_times": {"this_property": ["HSE06 single point with band energies (7 atoms, 54 k-points, bands at 5 k-points): 13 s on 16 vCPUs (Intel Xeon).", "r²SCAN+rVV10 single point with independent-particle optics (7 atoms, 72 k-points, 36-point k-mesh for the optics, 76 bands, k·p interpolation between the k-points): 76 s on 4 vCPUs (Intel Xeon).", "r²SCAN+rVV10 single point with independent-particle optics (7 atoms, 72 k-points, 1 k-point for the optics, 20 empty bands): 22 s on 4 vCPUs (Intel Xeon).", "Together these used 10 vCPU-minutes."]}}